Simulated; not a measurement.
{"material": "amorphous SiO₂/largely crystalline HfO₂ with an oxide layer of 75% Nb and 25% La", "family": "dipole layers between amorphous silica and largely crystalline hafnia", "design": {"dopant": "Nb", "codopant": "La", "share": 25}, "added_cations_1e14_per_cm2": {"La": 1.81, "Nb": 5.44}, "method": "Learned potentials made this structure. NEP89 quenched the two films, and PET-MAD relaxed them, and then, with every mass set to 25 u, melted the middle of the stack at 5000 K, held it at 3200 K for 4.5 ps, cooled it to 1400 K in 9 ps and then to 100 K, and relaxed it. r²SCAN at 500 eV (PAW, Γ point, dipole correction) then relaxed it for up to 12 steps, towards 0.12 eV/Å. Atoms tagged 0 stayed where the potentials put them, and those tagged 2 moved as one body. The undoped stacks' and crystalline oxides' values were calculated beforehand in the DFT code, with the same PAW files. A threshold shift is the vacuum step of a blank, which is the same stack with a layer of HfO₂, less this stack's.", "check_against_measurements": "This method missed its check: for six elements, differences between mean shifts were 0.32 V off, where 0.25 was allowed and predicting no change gives 0.44. That supports a large change's direction, and not its size. The other quantities are unchecked. No measured shift was compared for Nb.", "limits": "There is no silicon channel, gate metal or fixed charge, and the layer was put at the interface by hand. The potentials have no explicit long-range electrostatics. PET-MAD's energies favour large dipoles more than r²SCAN's do, so it probably exaggerates differences between layers. The slab's free faces can set its gap. The melt's height is fixed by an assumed volume for each oxide, which the added thickness mostly repeats.", "note": "This is one small glass. Its step scatters from glass to glass by 0.6 to 1.2 V, depending on the layer, so only the mean of many is a prediction. A state's shares are as the DFT code divides it among the atoms, and another division would give other shares.", "zero_of_the_shifts": "The blank only adds HfO₂ to HfO₂, which should shift nothing, yet its vacuum step lies 0.26 ± 0.05 V from that of the stack with no layer, for an unknown cause. So the zero of these shifts is unsure by about that much, and those from the blank were mostly more negative than the measured ones. This layer's mean shift is negative from the blank and positive from the stack with no layer, so the calculation doesn't show which way it moves a threshold.", "threshold_shift_of_all_cells_V": {"mean": -0.256, "standard_error": 0.071, "cells": 127, "mean_from_the_stack_with_no_layer": 0.009}, "r2SCAN": {"vacuum_step_hafnia_less_silica_eV": -1.384, "slab_gap_eV": 2.56, "highest_filled_state_shares": {"O": 0.94, "Si": 0.0, "Hf": 0.06, "Nb": 0.0, "La": 0.0}, "lowest_empty_state_shares": {"O": 0.33, "Si": 0.0, "Hf": 0.05, "Nb": 0.62, "La": 0.0}, "threshold_shift_V": -0.291, "largest_force_left_eV_per_angstrom": 0.033, "dopants": {"La": {"effective_coordination_number": 6.08, "oxygen_bond_angstrom": 2.484, "share_of_its_oxygens_on_Si": 0.15, "share_of_its_oxygens_on_Hf": 0.69}, "Nb": {"effective_coordination_number": 4.91, "oxygen_bond_angstrom": 1.93, "share_of_its_oxygens_on_Si": 0.17, "share_of_its_oxygens_on_Hf": 0.67}}, "Si_O_Si_bridges": 42, "oxygens_on_one_Si": 12, "O_O_bonds": 0}, "structure_from_the_learned_potentials": {"cell_angstrom": [10.5, 10.5, 30.0], "elements": "O O O Si O O O Si Si Si O O O O Si O O O O O O O O O O Si Si O O O Si Si O Si O O Si O O O Si Si Si O Si O O Si O O O O O O O O Si O Si O O Si Si O Si O Si Si O Si O O O Hf O O Hf O O Hf O O O Hf O O Hf Hf Hf O O Hf Hf O O O Hf Hf O O O O O O O Hf O Hf Hf Hf O O O O O O O Hf O O Hf O O Hf O Hf O O O Hf Hf O Hf O O O O O O O O Hf Hf O Nb Nb O O O O O O O O O O O Nb O O La O Nb O La O Nb Nb O O", "tags": "10011101101011011000001010011010111000100000101001110010001011000011011122122111111212222111221121222212211112121222111122112111111121211222212111111111111111111111111111", "positions_angstrom": [[10.376, 6.173, 15.048], [8.244, 7.063, 5.262], [1.873, 1.411, 7.081], [3.47, 7.495, 13.439], [1.166, 3.527, 9.76], [2.154, 6.038, 10.226], [1.326, 9.439, 7.35], [9.555, 8.991, 12.235], [10.205, 2.893, 9.634], [7.905, 9.722, 8.558], [5.794, 3.156, 10.135], [9.821, 8.393, 6.54], [6.538, 6.823, 11.553], [4.075, 5.952, 13.328], [4.308, 3.884, 6.47], [2.814, 0.053, 12.192], [5.625, 3.824, 12.708], [9.495, 9.501, 8.887], [7.973, 9.884, 5.347], [5.726, 4.216, 5.747], [7.394, 2.097, 5.614], [3.8, 10.243, 7.576], [7.564, 2.248, 11.845], [7.485, 3.846, 7.664], [7.682, 6.218, 9.377], [7.238, 3.66, 6.051], [0.405, 1.994, 6.831], [0.975, 1.272, 16.054], [8.392, 5.129, 13.338], [1.698, 5.361, 7.817], [5.782, 8.261, 14.868], [2.68, 9.256, 8.198], [3.444, 3.933, 10.68], [2.148, 9.31, 11.417], [9.926, 1.864, 10.833], [7.784, 0.582, 7.677], [1.443, 4.853, 6.287], [3.001, 4.612, 5.776], [5.92, 10.005, 17.839], [8.394, 4.509, 5.272], [8.338, 4.94, 8.522], [3.43, 1.327, 7.471], [1.965, 6.646, 8.756], [0.536, 7.417, 8.813], [7.541, 7.478, 10.435], [4.382, 4.26, 8.074], [9.134, 4.104, 9.643], [0.031, 8.687, 7.943], [7.431, 8.528, 7.519], [2.404, 9.511, 9.81], [0.57, 9.248, 11.746], [6.432, 1.79, 15.631], [0.649, 3.451, 6.194], [0.347, 5.81, 5.483], [7.128, 9.019, 9.852], [4.195, 2.248, 6.383], [9.213, 5.822, 5.798], [9.158, 5.789, 7.425], [6.018, 2.614, 11.657], [9.852, 1.128, 5.95], [3.156, 2.432, 13.166], [3.876, 1.002, 12.936], [8.248, 0.815, 6.123], [3.086, 7.684, 8.138], [8.273, 8.459, 6.104], [10.147, 2.132, 8.226], [1.916, 4.528, 10.788], [4.333, 3.346, 9.443], [3.798, 1.894, 8.943], [9.004, 1.593, 12.131], [8.878, 10.492, 12.341], [2.8, 7.959, 12.042], [9.208, 1.085, 22.462], [5.284, 9.922, 23.163], [5.037, 9.717, 20.706], [4.01, 2.779, 24.36], [5.483, 6.242, 22.85], [9.928, 10.16, 20.396], [9.538, 7.968, 22.026], [4.274, 4.486, 20.166], [2.349, 1.287, 18.772], [7.347, 1.464, 19.912], [0.685, 2.176, 20.9], [2.903, 7.804, 24.107], [4.867, 8.355, 13.554], [1.116, 4.455, 22.667], [5.377, 2.709, 22.82], [7.837, 1.042, 23.998], [0.446, 6.451, 22.65], [9.402, 0.758, 18.093], [4.859, 6.366, 20.545], [9.309, 1.608, 19.964], [2.663, 4.458, 23.97], [3.464, 9.759, 24.555], [8.976, 3.753, 22.243], [7.247, 6.995, 21.799], [0.045, 2.653, 22.927], [10.214, 4.374, 13.705], [6.083, 8.19, 23.652], [6.932, 6.03, 24.348], [3.87, 4.362, 22.325], [6.398, 4.428, 22.443], [7.998, 6.153, 16.621], [8.797, 9.563, 23.96], [1.209, 8.4, 23.197], [1.102, 5.978, 19.48], [10.154, 5.642, 20.803], [2.468, 1.301, 20.726], [8.687, 7.036, 20.357], [8.058, 7.664, 23.522], [9.611, 2.388, 13.439], [9.206, 2.712, 24.48], [2.193, 9.881, 20.819], [1.532, 2.788, 24.532], [1.634, 6.213, 24.411], [1.187, 0.796, 22.992], [3.779, 2.794, 15.827], [2.737, 8.312, 16.727], [6.583, 9.613, 15.252], [2.076, 6.354, 17.284], [10.295, 9.892, 22.399], [3.937, 7.832, 22.449], [7.452, 3.42, 17.05], [5.652, 0.737, 19.461], [6.221, 0.099, 24.738], [6.49, 5.662, 13.11], [1.802, 3.528, 17.289], [4.43, 0.438, 14.343], [9.982, 3.791, 15.728], [3.404, 8.324, 20.537], [3.753, 4.026, 14.095], [5.09, 4.55, 18.207], [7.97, 4.356, 23.845], [1.119, 9.134, 17.407], [6.5, 0.981, 22.434], [1.943, 6.952, 21.015], [7.623, 5.624, 19.272], [6.731, 2.794, 24.328], [9.362, 6.088, 23.858], [3.887, 0.983, 22.484], [4.088, 6.07, 24.369], [9.865, 9.272, 18.341], [2.763, 1.178, 24.131], [4.5, 2.354, 20.471], [8.894, 7.306, 15.28], [5.541, 3.456, 16.747], [4.964, 1.8, 17.749], [9.358, 3.321, 18.885], [4.91, 7.857, 16.177], [10.308, 5.477, 17.839], [8.905, 7.885, 11.234], [7.988, 8.409, 19.079], [9.123, 8.644, 16.485], [2.46, 4.515, 19.701], [2.573, 7.794, 14.752], [3.672, 8.074, 18.588], [1.04, 4.554, 12.151], [5.349, 0.364, 16.09], [5.446, 4.593, 15.227], [10.44, 7.66, 19.348], [6.003, 7.484, 18.278], [6.934, 7.154, 14.497], [8.546, 4.716, 17.942], [3.426, 10.401, 16.601], [9.074, 1.687, 15.959], [5.132, 1.3, 11.936], [2.473, 1.63, 16.932], [1.131, 4.952, 16.408], [1.873, 4.566, 14.677], [9.358, 8.368, 13.722]]}, "structure_after_r2SCAN": {"cell_angstrom": [10.5, 10.5, 30.0], "elements": "O O O Si O O O Si Si Si O O O O Si O O O O O O O O O O Si Si O O O Si Si O Si O O Si O O O Si Si Si O Si O O Si O O O O O O O O Si O Si O O Si Si O Si O Si Si O Si O O O Hf O O Hf O O Hf O O O Hf O O Hf Hf Hf O O Hf Hf O O O Hf Hf O O O O O O O Hf O Hf Hf Hf O O O O O O O Hf O O Hf O O Hf O Hf O O O Hf Hf O Hf O O O O O O O O Hf Hf O Nb Nb O O O O O O O O O O O Nb O O La O Nb O La O Nb Nb O O", "tags": "10011101101011011000001010011010111000100000101001110010001011000011011122122111111212222111221121222212211112121222111122112111111121211222212111111111111111111111111111", "positions_angstrom": [[10.669, 6.261, 14.913], [8.244, 7.063, 5.262], [1.873, 1.411, 7.081], [3.818, 7.569, 13.328], [1.262, 3.57, 9.67], [2.222, 6.046, 10.212], [1.326, 9.439, 7.35], [9.728, 9.035, 12.122], [10.294, 2.938, 9.601], [7.905, 9.722, 8.558], [5.903, 3.153, 10.012], [9.821, 8.393, 6.54], [6.696, 6.85, 11.581], [4.406, 6.03, 13.241], [4.308, 3.884, 6.47], [3.009, 0.051, 12.209], [5.845, 3.832, 12.575], [9.495, 9.501, 8.887], [7.973, 9.884, 5.347], [5.726, 4.216, 5.747], [7.394, 2.097, 5.614], [3.8, 10.243, 7.576], [7.741, 2.249, 11.704], [7.485, 3.846, 7.664], [7.713, 6.23, 9.373], [7.238, 3.66, 6.051], [0.405, 1.994, 6.831], [1.416, 1.445, 15.893], [8.636, 5.13, 13.253], [1.698, 5.361, 7.817], [6.176, 8.411, 14.674], [2.68, 9.256, 8.198], [3.553, 3.934, 10.668], [2.34, 9.331, 11.401], [10.14, 1.926, 10.832], [7.784, 0.582, 7.677], [1.443, 4.853, 6.287], [3.001, 4.612, 5.776], [6.46, 10.192, 17.653], [8.394, 4.509, 5.272], [8.338, 4.94, 8.522], [3.43, 1.327, 7.471], [1.965, 6.646, 8.756], [0.536, 7.417, 8.813], [7.626, 7.504, 10.425], [4.382, 4.26, 8.074], [9.191, 4.122, 9.623], [0.031, 8.687, 7.943], [7.431, 8.528, 7.519], [2.495, 9.558, 9.798], [0.764, 9.245, 11.709], [6.867, 1.928, 15.466], [0.649, 3.451, 6.194], [0.347, 5.81, 5.483], [7.148, 9.033, 9.859], [4.195, 2.248, 6.383], [9.213, 5.822, 5.798], [9.158, 5.789, 7.425], [6.198, 2.619, 11.522], [9.852, 1.128, 5.95], [3.39, 2.455, 13.114], [4.109, 1.029, 12.851], [8.248, 0.815, 6.123], [3.086, 7.684, 8.138], [8.273, 8.459, 6.104], [10.147, 2.132, 8.226], [2.029, 4.52, 10.727], [4.4, 3.327, 9.416], [3.798, 1.894, 8.943], [9.177, 1.631, 12.085], [9.056, 10.527, 12.253], [3.056, 7.985, 11.961], [9.804, 1.308, 22.284], [5.881, 10.144, 22.984], [5.587, 9.92, 20.516], [4.607, 3.002, 24.182], [6.08, 6.465, 22.672], [10.48, 10.346, 20.242], [10.127, 8.187, 21.85], [4.839, 4.701, 19.993], [2.84, 1.494, 18.627], [7.876, 1.617, 19.734], [1.239, 2.386, 20.725], [3.5, 8.027, 23.928], [5.205, 8.452, 13.4], [1.712, 4.678, 22.489], [5.974, 2.932, 22.642], [8.434, 1.265, 23.82], [1.043, 6.674, 22.472], [9.941, 0.943, 17.984], [5.424, 6.595, 20.332], [9.84, 1.784, 19.858], [3.26, 4.681, 23.791], [4.061, 9.982, 24.377], [9.552, 3.948, 22.057], [7.829, 7.211, 21.637], [0.642, 2.876, 22.749], [10.43, 4.429, 13.651], [6.679, 8.413, 23.473], [7.529, 6.252, 24.169], [4.466, 4.585, 22.146], [6.994, 4.65, 22.265], [8.327, 6.341, 16.569], [9.394, 9.786, 23.782], [1.806, 8.622, 23.019], [1.656, 6.183, 19.296], [10.727, 5.843, 20.638], [3.022, 1.519, 20.564], [9.259, 7.222, 20.203], [8.655, 7.886, 23.343], [9.759, 2.425, 13.404], [9.803, 2.935, 24.301], [2.744, 10.103, 20.656], [2.129, 3.011, 24.354], [2.23, 6.436, 24.233], [1.784, 1.019, 22.813], [4.21, 2.936, 15.688], [3.199, 8.488, 16.594], [7.016, 9.755, 15.005], [2.483, 6.54, 17.148], [10.891, 10.115, 22.22], [4.534, 8.055, 22.27], [7.906, 3.584, 16.889], [6.177, 0.936, 19.277], [6.818, 0.322, 24.559], [6.738, 5.657, 13.118], [2.225, 3.713, 17.121], [4.796, 0.532, 14.222], [10.38, 3.893, 15.652], [3.947, 8.537, 20.373], [4.07, 4.07, 13.946], [5.631, 4.735, 18.019], [8.566, 4.578, 23.667], [1.589, 9.364, 17.212], [7.097, 1.204, 22.255], [2.504, 7.151, 20.836], [8.135, 5.796, 19.193], [7.328, 3.017, 24.15], [9.959, 6.311, 23.679], [4.484, 1.206, 22.306], [4.685, 6.293, 24.191], [10.368, 9.453, 18.192], [3.359, 1.401, 23.952], [5.066, 2.574, 20.283], [9.23, 7.441, 15.202], [6.004, 3.593, 16.575], [5.439, 1.976, 17.579], [9.791, 3.484, 18.768], [5.339, 8.11, 16.033], [10.733, 5.648, 17.714], [9.033, 7.944, 11.142], [8.518, 8.574, 18.932], [9.561, 8.808, 16.355], [3.036, 4.729, 19.52], [2.959, 7.888, 14.659], [4.147, 8.24, 18.43], [1.189, 4.525, 12.098], [5.798, 0.48, 15.926], [5.858, 4.702, 15.012], [11.006, 7.866, 19.182], [6.529, 7.638, 18.13], [7.281, 7.242, 14.396], [8.994, 4.867, 17.839], [3.9, 10.579, 16.505], [9.47, 1.788, 15.878], [5.297, 1.312, 11.771], [2.902, 1.793, 16.78], [1.536, 5.135, 16.248], [2.245, 4.713, 14.538], [9.598, 8.419, 13.61]]}, "run_times": ["melt and quench of 2 cells with the learned potential PET-MAD, 64 runs (170 atoms): 2,543 to 5,488 s each on 4 vCPUs (AMD EPYC, Intel Xeon).", "r²SCAN relaxation, 128 runs (170 atoms): 110 to 845 s each on 16 vCPUs (AMD EPYC, Intel Xeon).", "HSE06 single point, 4 runs (170 atoms): 463 to 545 s each on 16 vCPUs (AMD EPYC)."]}